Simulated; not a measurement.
{"formula": "Hf2MoRu", "space_group": "P4/mmm", "property": "optical response and colour of a metal", "method": {"name": "r²SCAN", "program": "dft", "known_error": "In our tests on 21 metals, its reflectance near 633 nm missed the measured one by 4 percentage points in the median, but by 19 to 28 in copper, TiN and AuAl₂, and in an earlier test by 38 in VN."}, "notes": ["The spectrum is that of independent particles, without local fields or spin–orbit coupling. The free electrons' damping isn't calculated, but taken as 0.1 eV. The transitions between bands are smeared by 0.1 eV, and their lifetimes, which would smooth peaks and dips, are left out.", "A reflectance is a flat surface's at normal incidence, and the colour is that of its mirror reflection in daylight. They and ε are means over polarisations. The film is free-standing and has that mean ε, and the sunlight is AM1.5G. The sphere is far smaller than the wavelength, and a value for a range is a mean over photon energy. The dip is the lowest clear local minimum from 390 to 750 nm, and its place is only rough.", "The lowest plasmon is taken as the first energy at which ε₁ rises through zero with an ε₂ under 2, or under 5 if that zero is sharp. The strongest peak of energy loss can lie far higher. Over 8 eV ε₁ often grazes zero, so the plasmon can be many eV wide, and another zero could have counted. Its energy hasn't been tested against measurement."], "values": {"unscreened_plasma_energy_of_free_electrons_eV": 6.55, "least_unscreened_plasma_energy_over_polarisations_eV": 6.28, "polarisation_of_plasmon_and_onset": "along c", "lowest_plasmon_eV": 11.75, "interband_onset_eV": null, "reflectance_percent": {"450 nm": 48, "550 nm": 53, "633 nm": 51, "650 nm": 51}, "permittivity_at_633_nm": {"ε1": 2.6, "ε2": 20}, "dip_in_reflectance": {"wavelength_nm": 440, "reflectance_percent": 48}, "interband_ε2": {"0.5 eV": 80, "0.75 eV": 38, "1 eV": 13, "1.25 eV": 13, "1.5 eV": 14, "2 eV": 19, "3 eV": 18, "5 eV": 11}, "colour_CIELAB": {"L*": 78, "a*": -2, "b*": 3, "C*": 4}, "sunlight_absorbed_by_an_opaque_piece_percent": 38, "daylight_through_a_10_nm_film_percent": 22, "width_of_hyperbolic_range_eV": 0.0, "absorption_of_a_small_sphere_in_water_um2_per_um3": {"400 to 700 nm": 13, "700 to 1350 nm": 6.6}, "mean_interband_ε2_from_800_to_2500_nm": 27}, "structure": {"cell": {"a": 4.633, "c": 3.245}, "sites": [["Hf", "2e", 0, 0.5, 0.5], ["Mo", "1a", 0, 0, 0], ["Ru", "1c", 0.5, 0.5, 0]], "relaxed_in": "r²SCAN", "starting_structure": "a calculated one from the Alexandria database"}, "ground_state": {"method": "r²SCAN", "program": "dft", "energy_above_hull_meV_per_atom": 102, "magnetic_order": "none"}, "notes_on_the_results": {"notes": ["The free electrons' plasma energy is 6.55 eV (6.3 across c and 7.1 along c). The plasmon is given for light polarised along c, where the crystal conducts best. That polarisation's ε₁ first rises through zero at 1.69 eV, but with an ε₂ of 21 that is too damped to count as a plasmon. The lowest zero that is sharp, or has little loss, is the plasmon at 11.75 eV.", "Up to 8 eV, the mean ε₂ of the transitions between bands has a local peak of 20 at 2.2 eV. For light polarised along c, the ε₂ of the transitions between bands is already over 1 at 0.3 eV, the lowest energy that is looked at, so no onset is given. A clear window, in which it stays under 1 just above the plasmon, is looked for only where the plasmon lies under 5 eV.", "At 633 nm, by axis, ε is 5.4 + 18i across c and −2.9 + 22i along c. Depending on the polarisation, it reflects 48% across c and 58% along c, a contrast of 10 points.", "The absorption of a small sphere of it in water has no strong, clear peak between 0.5 and 5 eV, but rises to 46 μm² per μm³ by 5 eV. The sphere's plasmon needs ε₁ near −3.5 and a small ε₂.", "From 1.74 eV to 2.49 eV, ε₁ is negative for one polarisation and positive for another, and that is the widest of several such stretches. But to count as hyperbolic it has to be larger in size than ε₂ in both, and no such range is 0.05 eV wide. Within that stretch it comes nearest at 2.20 eV, where ε is 5.6 + 22i across c and −3.2 + 18i along c."]}, "run_times": {"this_property": ["r²SCAN single point with independent-particle optics (4 atoms, 882 k-points, 441-point k-mesh for the optics, 84 bands, k·p interpolation between the k-points): 58 s on 4 vCPUs (Intel Xeon)."]}}